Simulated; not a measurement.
{"formula": "PbGaSbO6", "space_group": "P-31c", "property": "effective masses", "method": {"name": "r²SCAN without spin–orbit coupling or phonons, as the bare bands' conductivity masses, averaged over each edge's carriers at 300 K", "program": "The DFT code and BoltzTraP2 26.3.1"}, "notes": ["A carrier's mass is the harmonic mean over directions.", "The distance to the next band is the least at one k-point, among the states within 0.1 eV of the edge.", "Spin–orbit coupling on its heavy atoms can change the masses markedly.", "Coordinates of k are in the reciprocal axes of the conventional cell."], "caution": "Some of these results are doubtful; see the notes after them.", "structure": {"cell": {"a": 5.154, "c": 9.181}, "sites": [["Pb", "2b", 0, 0, 0], ["Ga", "2c", "1/3", "2/3", 0.25], ["Sb", "2d", "2/3", "1/3", 0.25], ["O", "12i", 0.0012, 0.3553, 0.1338]], "relaxed_in": "r²SCAN", "starting_structure": "a calculated one from the Alexandria database"}, "values": {"electron_mass_mₑ": 0.15, "electron_masses_by_direction_mₑ": {"in the ab plane": 0.16, "along c": 0.12}, "electron_density_of_states_mass_mₑ": 0.14, "effective_density_of_conduction_states_at_300_K_per_cm3": 1.3e+18, "conduction_bottom_at": "Γ", "distance_to_the_next_conduction_band_eV": 2.61, "hole_mass_mₑ": 5.7, "hole_masses_by_direction_mₑ": {"in the ab plane": 18, "along c": 2.4}, "hole_density_of_states_mass_mₑ": 19, "effective_density_of_valence_states_at_300_K_per_cm3": 2.1e+21, "valence_top_at": "near k = (0.6, −0.23, 0.33)", "distance_to_the_next_valence_band_eV": 0.0}, "ground_state": {"method": "r²SCAN", "program": "dft", "energy_above_hull_meV_per_atom": 22, "magnetic_order": "none"}, "notes_on_the_results": {"notes": ["HSE06 puts the valence top near k = (0.2, 0, 0), so the holes' masses may differ from these.", "The gap of these bands, 0.44 eV, is well under HSE06's with spin–orbit coupling, 1.50, so a light band's mass is probably too light.", "The remaining notes are on the crystal's structure and ground state.", "In r²SCAN, a gap as narrow as this crystal's is often half the real one, or less."], "on_the_method": {"known_error": "We have no test on bands as narrow as its holes', whose masses depend strongly on the functional, and whose real carriers often hop as small polarons."}}, "run_times": {"this_property": ["r²SCAN single point with band energies, 6 runs (18 atoms, 144 k-points): from 6 s (bands at 45 k-points) to 57 s (bands at 320 k-points) on 16 vCPUs (Intel Xeon), summing to 2.2 min.", "r²SCAN single point with band energies (18 atoms, 144 k-points, bands at 1 k-point): 19 s on 4 vCPUs (Intel Xeon).", "BoltzTraP2, band interpolation and Boltzmann transport (18 atoms, 7 bands, 550 irreducible k-points): 34 s on 4 vCPUs (AMD EPYC).", "Together these used 39 vCPU-minutes."]}}